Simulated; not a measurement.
{"formula": "NaLiO", "space_group": "P4/nmm", "property": "effective masses", "method": {"name": "r²SCAN without spin–orbit coupling or phonons, as the bare bands' conductivity masses, averaged over each edge's carriers at 300 K", "program": "The DFT code and BoltzTraP2 26.3.1", "known_error": "In our tests against HSE06 with spin–orbit coupling, r²SCAN's mean masses were 8% off for the electrons of 12 semiconductors and 13% off for the holes of nine, which were mostly too light."}, "notes": ["A carrier's mass is the harmonic mean over directions.", "The distance to the next band is the least at one k-point, among the states within 0.1 eV of the edge.", "The remaining notes are on the crystal's structure and ground state.", "The gap in r²SCAN is typically 20 to 30% too narrow, by our tests."], "structure": {"origin_choice": 2, "cell": {"a": 3.347, "c": 5.306}, "sites": [["Na", "2c", 0.25, 0.25, 0.3562], ["Li", "2a", 0.75, 0.25, 0], ["O", "2c", 0.25, 0.25, 0.8001]], "relaxed_in": "r²SCAN", "starting_structure": "a calculated one from the Open Quantum Materials Database"}, "values": {"electron_mass_mₑ": 0.54, "electron_masses_by_direction_mₑ": {"in the ab plane": 0.57, "along c": 0.48}, "electron_density_of_states_mass_mₑ": 0.53, "effective_density_of_conduction_states_at_300_K_per_cm3": 9.6e+18, "conduction_bottom_at": "Γ", "distance_to_the_next_conduction_band_eV": 2.97, "hole_mass_mₑ": 2.6, "hole_masses_by_direction_mₑ": {"in the ab plane": 1.8, "along c": 21}, "hole_density_of_states_mass_mₑ": 7.9, "effective_density_of_valence_states_at_300_K_per_cm3": 5.5e+20, "valence_top_at": "Γ", "distance_to_the_next_valence_band_eV": 0.0}, "ground_state": {"method": "r²SCAN", "program": "dft", "energy_above_hull_meV_per_atom": 8, "magnetic_order": "none"}, "notes_on_the_results": {"notes": ["Two bands meet at the valence top, to within 5 meV."]}, "run_times": {"this_property": ["r²SCAN single point with band energies, 7 runs (6 atoms, 150 k-points): from 4 s (bands at 16 k-points) to 12 s (bands at 246 k-points) on 4 vCPUs (Intel Xeon), summing to 47 s.", "BoltzTraP2, band interpolation and Boltzmann transport (6 atoms, 5 bands, 598 irreducible k-points): 44 s on 4 vCPUs (AMD EPYC).", "Together these used 6.1 vCPU-minutes."]}}